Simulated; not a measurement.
{"formula": "Sc2WO6", "space_group": "P4_2/mnm", "property": "point defect", "of": {"defect": "Ho on Sc's site"}, "method": {"name": "HSE06 supercell at one k-point, with the atoms held where r²SCAN left them after a search in PBEsol, and corrected for its size, with the 4f electrons of Ho held in the core, as many as Ho³⁺ has", "program": "VASP 6.6.1, with our DFT code for the band gap and the permittivities, and pydefect 0.10.1 for the correction", "known_error": "This sort of defect wasn't checked systematically, but donors' levels deeper than 0.1 eV were 0.3 eV from measured ones on average, and anion vacancies' 0.5 eV; any level at which the 4f shell of Ho gains or loses an electron is missing, and so is any charge that needs one."}, "notes": ["The 4f electrons of Ho are held in the core, so any band edge, level or trapping that they would bring is left out.", "An electron that might trap itself beside it wasn't sought. Only the nearest neighbours are listed, so longer bonds may be left out.", "In such a compound of W, HSE06's gap may be too wide as well as too narrow, and the levels' depths err with it.", "The remaining notes are on the crystal's structure and ground state.", "The gap in r²SCAN is typically 20 to 30% too narrow, by our tests.", "With spin–orbit coupling a gap in r²SCAN is usually too narrow, so it needn't be nearer the real one than the gap without."], "caution": "Some of these results are doubtful; see the notes after them.", "structure": {"cell": {"a": 4.755, "c": 9.333}, "sites": [["Sc", "4e", 0, 0, 0.3336], ["W", "2a", 0, 0, 0], ["O", "4f", 0.2875, 0.2875, 0], ["O", "8j", 0.3102, 0.3102, 0.347]], "relaxed_in": "r²SCAN", "starting_structure": "a calculated one from the Alexandria database"}, "values": {"host_band_gap_eV": 3.93, "stable_charges": null, "transition_levels": [{"charges": "+1/0", "above_valence_band_eV": null, "below_conduction_band_eV": null}]}, "ground_state": {"method": "r²SCAN", "program": "our DFT code", "energy_above_hull_meV_per_atom": 9, "magnetic_order": "none"}, "notes_on_the_results": {"notes": ["Charges from +2 to −2 were calculated, in a supercell of 72 atoms whose images lie 9.5 Å apart. There, at one mean-value k-point, away from Γ, VASP relaxed 16 defect structures with PBEsol, and then, with r²SCAN, the best at each charge that the defect held. A relaxation stops, often at its first step in the second functional, once it is predicted to gain under 4 meV more in the first or 8 meV in the second, and that gain is counted. One that runs out of steps may have up to 50 meV left. The size correction (after Kumagai and Oba) uses a static permittivity of 34.", "VASP then ran HSE06 on two of the defect's structures and on the perfect cell, with the atoms held. Those are the states that were stable in r²SCAN or might become so, and the hybrid hasn't tested any other charge. The valence-band top is the perfect cell's highest level, moved by r²SCAN's step from its k-point to the true top, and the gap of 3.9 eV is HSE06's by our DFT code. These values leave out spin–orbit coupling, which narrows the ground state's gap by 0.10 eV.", "The study in r²SCAN has these doubts. A hole traps itself beside it by 0.43 eV, and in the perfect crystal by 0.43 eV, so the defect hardly binds it, and the energy and levels at a charge of +1 aren't counted. The hybrid ran only on its structures, so a level beside a charge of +1 isn't settled here either.", "As the Fermi level rises through the gap, the defect's charge seems to go from +1 to 0. (+1/0) isn't settled, and came out 0.32 eV above the valence-band top and 3.61 eV below the conduction-band bottom. No negative state was found to be stable in the gap.", "Counting from the valence-band top, the study from r²SCAN's energies, in the same gap, has (+1/0) at 0.43 eV. That study's energy at a charge of +1 isn't plain r²SCAN's, whose self-interaction tends to spread a carrier. The trapped hole's energy is taken from its orbital, as calculated in the same structure without that carrier. Not all of that study's levels are settled.", "At a charge of 0, it has 6 O at 2.16 to 2.22 Å, where Sc had 6 O at 2.10 Å. At a charge of +1, with one unpaired electron and 70% of the atoms' spin on one O, it has 6 O at 2.16 to 2.28 Å, where Sc had 6 O at 2.10 Å.", "With self-interaction taken out, the study in r²SCAN traps a hole 0.43 eV from the valence-band top, at a charge of +1. Methods can differ by half an eV or more on such a carrier, even on one structure.", "The remaining notes are on the crystal's structure and ground state.", "The crystal lies 9 meV per atom above another structure of this formula, one built by analogy with a form of Sc₂TeO₆, in space group P321."]}, "run_times": {"this_property": ["Our DFT code, r²SCAN single point (18 atoms, 75 k-points): 6 s on 4 vCPUs (AMD EPYC).", "Our DFT code, HSE06 single point with band energies (18 atoms, 75 k-points, bands at 3 k-points): 92 s on 16 vCPUs (AMD EPYC).", "Our DFT code, r²SCAN single point with band energies (18 atoms, 108 k-points, bands at 4 k-points): 9 s on 4 vCPUs (AMD EPYC).", "Our DFT code, r²SCAN DFPT Γ-point phonons, permittivity and Born charges with their ground state (18 atoms, 64 k-points, further k-points of its own for the field's response): 36 s on 16 vCPUs (AMD EPYC).", "pydefect, finite-size charge corrections, 19 runs: 2 to 4 s each on 4 vCPUs (AMD EPYC), summing to 54 s.", "Its runs, timed or not, include those on the perfect crystal, and the semilocal search for the defect's structures."]}}